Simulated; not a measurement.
{"step": "BH* → B* + H*", "face": "Ir(111)", "about": "Part of a network of reactions for the thermal atomic layer deposition of Ir on itself. The slab was cut from the crystal at rev-vdW-DF2's lattice (a = 3.859 Å), and is 11.1 Å thick, with its lowest 67% of atoms held. In rev-vdW-DF2's tests of this slab with Cl, CO and an adatom, a finer k-mesh than the energies' moved an energy of adsorption by up to 0.02 eV (1.0%), a wider cell (where the site was the same) by 0.05 eV (2.3%), and more held layers by 0.06 eV (2.9%), where the percentages are of those energies' mean size.", "method": "Plane-wave PAW DFT in our DFT code. rev-vdW-DF2 made the structures and vibrations, from starts that learned potentials proposed, and r²SCAN+rVV10, optB88-vdW and RPBE are single points on those structures. optB88-vdW is close kin to rev-vdW-DF2, so their agreement shows little, and RPBE has no dispersion, so it binds large fragments too weakly. A star marks what is adsorbed. Each fragment is alone in its cell on a clean face, where a film that grows is crowded and rough. Energies are electronic, with no zero-point energy unless they say so. The slab is Ir96, with its lowest 64 atoms held, in a cell of 1.03 nm² by 25 Å, with a dipole correction. Its k-mesh is 2×2 shifted for structures and 3×3 shifted for energies, which are extrapolated from a Gaussian smearing of 0.2 eV. Each energy had a search for lower electronic states. rev-vdW-DF2's also tested for a magnet, and the other methods have spin only where it found one. Wavenumbers are with the slab held still, so by the reduced mass the stretch of a bond to one of its atoms is too low, by up to about half where that atom is much the lighter. Reactants and products are each at their lowest found, and apart, from runs that aren't among those timed here. Atoms count as bonded within 1.22 times the sum of their covalent radii plus 0.1 Å, and hollows of different stacking aren't told apart.", "search": "The learned potential PET-MAD began 18 scans and 40 guesses with the bonds half made, and refined the lowest, which it also tried at 24 other places. Another learned potential climbed from 32 copies of the lowest tops. DFT tried 2 of the lowest paths, and a lower one may exist. Moves between sites and conformers are taken to be faster than the step. One calculator jumped between all these structures, which is the likely cause of any warning on its trajectory's energy.", "known_errors": ["Against 15 barriers of small molecules on Ru, Rh, Ir and NiAl, derived from measurements (three are those of functionals that match molecular beams, one of them RPBE), the mean absolute error was 0.41 eV (46% of the mean size) in rev-vdW-DF2, 0.50 (55%) in r²SCAN+rVV10, 0.35 (39%) in optB88-vdW and 0.16 (18%) in RPBE. On average rev-vdW-DF2 put the 7 from the gas 0.56 eV (77%) too low, the 5 splittings on the surface 0.29 eV (31%) too low and the 3 recombinations 0.28 eV (22%) too high. In rev-vdW-DF2, 29 differences between them of over 0.2 eV (0.87 on average) were 58% off, and 86% had the right sign. So rev-vdW-DF2 missed our pass mark (0.2 eV and 25%, with differences under 50% off and 85% right in sign). RPBE met it. Trends between faces are barely tested. No measured case had a halogen, a precursor or a large ligand, or was on Mo or a silicide.", "A random 162 steps were searched again on PET-MAD alone, about three times as hard and from another seed. In rev-vdW-DF2 its top was over 0.1 eV lower (about 14% of a typical barrier) in 24, and that much higher in 11. Only 10 of the lower ones were converged saddles that lead to the products, and those were at most 0.5 eV lower.", "As a test of the program alone, VASP made r²SCAN+rVV10 single points on the same structures for 1099 steps of smaller fragments without spin. Its barriers differed from our DFT code's by a mean 0.004 eV (0.6% of their mean size), and by at most 0.03."], "outcome": "The top is a saddle that was converged on DFT's forces, with a negative curvature along its mode. DFT relaxations from its two sides gave the structures before and after it. Those could stop at 0.05 eV/Å, so either may be a shelf and no true minimum.", "top_above_the_reactants_eV": {"rev-vdW-DF2": 0.4, "r²SCAN+rVV10": 0.27, "optB88-vdW": 0.48, "RPBE": 0.5, "range": "0.23 eV, 56% of their mean size (0.21 eV without RPBE)"}, "reaction_energy_eV": {"rev-vdW-DF2": 0.23, "r²SCAN+rVV10": 0.1, "optB88-vdW": 0.29, "RPBE": 0.34, "range": "0.24 eV, 100% of their mean size (0.19 eV without RPBE)", "signs": "agree"}, "rates": {"about": "By transition-state theory, at kT/h over the highest in free energy of the top and the two sides, with no tunnelling, diffusion or count of equivalent paths. Where two fragments meet, a constant is per site, and is to be multiplied by both coverages. The adsorbate's atoms vibrate harmonically on a rigid slab, with imaginary modes and those under 50 cm⁻¹ raised to that, which understates the entropy of what is loosely bound.", "°C": [200, 300, 400], "forward": {"rev-vdW-DF2_zero_point_change_to_the_top_eV": -0.06, "rev-vdW-DF2_prefactor_over_the_top_at_300_°C_per_s": "6.2e+12", "log10_rate_constant_per_s": {"rev-vdW-DF2": [9.1, 9.8, 10.3], "r²SCAN+rVV10": [10.5, 10.9, 11.2], "optB88-vdW": [8.2, 9.1, 9.6], "RPBE": [8.1, 8.9, 9.5], "range": [2.4, 2.0, 1.7], "range_without_RPBE": [2.3, 1.8, 1.6]}}, "backward": {"rev-vdW-DF2_zero_point_change_to_the_top_eV": -0.03, "rev-vdW-DF2_prefactor_over_the_top_at_300_°C_per_s": "6.8e+12", "log10_rate_constant_per_s": {"rev-vdW-DF2": [11.3, 11.6, 11.8], "r²SCAN+rVV10": [11.3, 11.6, 11.8], "optB88-vdW": [11.1, 11.4, 11.6], "RPBE": [11.4, 11.7, 11.9], "range": [0.3, 0.3, 0.3], "range_without_RPBE": [0.2, 0.2, 0.2]}}}, "in_rev-vdW-DF2": {"apart": {"BH*": "B to 3 Ir", "B*": "B to 3 Ir", "H*": "H to 1 Ir"}, "along_the_path": {"before": {"eV_against_the_top_on_the_structures_mesh": -0.04, "parting_B1–H2_Å": 1.38, "bonded": "B to 3 Ir; H to 1 Ir"}, "top": {"eV_against_the_top_on_the_structures_mesh": 0.0, "parting_B1–H2_Å": 1.73, "bonded": "B to 3 Ir; H to 1 Ir"}, "after": {"eV_against_the_top_on_the_structures_mesh": -0.05, "parting_B1–H2_Å": 2.3, "bonded": "B to 3 Ir; H to 1 Ir"}}, "at_the_top": {"bonds_to_the_slab_Å": {"B1–Ir(s)": [2.0, 2.01, 2.04], "H2–Ir(s)": [1.65]}, "bader_charge_e": 0.39, "bader_charges_e": {"B1": 0.45, "H2": -0.06}, "work_function_eV": {"clean": 5.75, "with_it": 5.61}, "d_band_centre_of_the_bonded_atoms_when_clean_eV": -2.13, "largest_move_of_a_slab_atom_Å": 0.14, "wavenumbers_cm-1": "448i 440 477 514 605 1941", "structure_Å": "B1 0.00 0.00 1.21; H2 -0.01 1.64 1.75; Ir(s) 1.45 -0.78 0.07; Ir(s) -0.02 1.72 0.11; Ir(s) -1.46 -0.77 0.07"}}, "run_times": ["a search for a fragment's poses with the learned potential PET-MAD (98 atoms): 113 s on 16 vCPUs (AMD EPYC).", "a search for a step's saddles with the learned potential PET-MAD (98 atoms): 499 s on 16 vCPUs (AMD EPYC).", "rev-vdW-DF2 search for a saddle and its ends in our DFT code, with the learned potential PET-MAD choosing the steps (98 atoms): 720 s on 16 vCPUs (AMD EPYC).", "rev-vdW-DF2 relaxation of a slab in our DFT code (96 atoms): 58 s on 16 vCPUs (AMD EPYC).", "rev-vdW-DF2 single point on a slab in our DFT code, with a search for lower electronic states, 3 runs (96 to 98 atoms): 31 to 734 s each on 16 vCPUs (AMD EPYC).", "r²SCAN+rVV10 single point on a slab in our DFT code, with a search for lower electronic states, 2 runs (96 to 98 atoms): 200 to 318 s each on 16 vCPUs (AMD EPYC).", "optB88-vdW single point on a slab in our DFT code, with a search for lower electronic states, 2 runs (96 to 98 atoms): 49 to 101 s each on 16 vCPUs (AMD EPYC, Intel Xeon).", "RPBE single point on a slab in our DFT code, with a search for lower electronic states, 2 runs (96 to 98 atoms): 59 to 84 s each on 16 vCPUs (AMD EPYC).", "searches for saddles and their ends with a learned potential, and not DFT (98 atoms): 14 s on one shared H100.", "rev-vdW-DF2 force constants of an adsorbate by finite differences in our DFT code (98 atoms): 340 s on 16 vCPUs (AMD EPYC)."]}